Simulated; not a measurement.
{"material": "amorphous SiO₂/largely crystalline HfO₂ with an oxide layer of U", "family": "dipole layers between amorphous silica and largely crystalline hafnia", "design": {"dopant": "U", "codopant": null, "share": 50}, "added_cations_1e14_per_cm2": {"U": 7.26}, "method": "Learned potentials made this structure. NEP89 quenched the two films, and PET-MAD relaxed them, and then, with every mass set to 25 u, melted the middle of the stack at 5000 K, held it at 3200 K for 4.5 ps, cooled it to 1400 K in 9 ps and then to 100 K, and relaxed it. r²SCAN at 500 eV (PAW, Γ point, dipole correction) then relaxed it for up to 12 steps, towards 0.12 eV/Å. Atoms tagged 0 stayed where the potentials put them, and those tagged 2 moved as one body. The undoped stacks' and crystalline oxides' values were calculated beforehand in the DFT code, with the same PAW files. A threshold shift is the vacuum step of a blank, which is the same stack with a layer of HfO₂, less this stack's.", "check_against_measurements": "This method missed its check: for six elements, differences between mean shifts were 0.32 V off, where 0.25 was allowed and predicting no change gives 0.44. That supports a large change's direction, and not its size. The other quantities are unchecked. No measured shift was compared for U.", "limits": "There is no silicon channel, gate metal or fixed charge, and the layer was put at the interface by hand. The potentials have no explicit long-range electrostatics. PET-MAD's energies favour large dipoles more than r²SCAN's do, so it probably exaggerates differences between layers. The slab's free faces can set its gap. The melt's height is fixed by an assumed volume for each oxide, which the added thickness mostly repeats.", "note": "This is one small glass. Its step scatters from glass to glass by 0.6 to 1.2 V, depending on the layer, so only the mean of many is a prediction. A state's shares are as the DFT code divides it among the atoms, and another division would give other shares.", "zero_of_the_shifts": "The blank only adds HfO₂ to HfO₂, which should shift nothing, yet its vacuum step lies 0.26 ± 0.05 V from that of the stack with no layer, for an unknown cause. So the zero of these shifts is unsure by about that much, and those from the blank were mostly more negative than the measured ones.", "threshold_shift_of_all_cells_V": {"mean": -0.264, "standard_error": 0.067, "cells": 119, "mean_from_the_stack_with_no_layer": -0.005}, "r2SCAN": {"vacuum_step_hafnia_less_silica_eV": -0.989, "slab_gap_eV": 1.361, "highest_filled_state_shares": {"O": 0.95, "Si": 0.0, "Hf": 0.05, "U": 0.0}, "lowest_empty_state_shares": {"O": 0.13, "Si": 0.0, "Hf": 0.0, "U": 0.87}, "threshold_shift_V": -0.713, "largest_force_left_eV_per_angstrom": 0.094, "dopants": {"U": {"effective_coordination_number": 4.77, "oxygen_bond_angstrom": 2.02, "share_of_its_oxygens_on_Si": 0.18, "share_of_its_oxygens_on_Hf": 0.48}}, "Si_O_Si_bridges": 44, "oxygens_on_one_Si": 8, "O_O_bonds": 0}, "structure_from_the_learned_potentials": {"cell_angstrom": [10.5, 10.5, 31.0], "elements": "O O O O O Si Si Si Si O Si Si O O O O O O O O Si Si O O Si Si O O O O Si O O Si Si O O Si O O Si Si Si Si O Si O O O O O O Si Si O O O Si O O O O O Si O O O O O Si O O Hf O Hf Hf Hf Hf O O O O O O O O O O O Hf O O O O O O O O O O O O O O Hf Hf Hf O O O O O Hf Hf Hf O O O O O Hf Hf Hf Hf Hf Hf O Hf O Hf Hf O O O O O Hf Hf O O Hf O O O O O U O U O O U O O O O O O O O O U O U O O O U O O O U U O O O", "tags": "01101001111001001110010101100011110000111111101110000111000000000011100122111121112121122122212112121221121221212121121212212222112211112122211211111111111111111111111111111111", "positions_angstrom": [[1.5, 6.109, 8.809], [10.224, 2.327, 11.979], [1.103, 9.746, 11.71], [9.453, 1.032, 5.482], [10.143, 7.44, 13.108], [4.208, 8.184, 6.487], [9.647, 2.476, 6.277], [9.553, 6.517, 11.884], [1.9, 9.85, 10.324], [3.463, 9.386, 10.485], [7.277, 3.88, 9.68], [3.072, 6.487, 8.676], [7.533, 4.379, 8.178], [10.086, 5.006, 12.125], [8.498, 3.562, 5.864], [2.8, 2.696, 7.801], [2.018, 0.976, 9.967], [5.303, 2.903, 12.293], [6.362, 7.024, 17.738], [9.347, 2.106, 7.84], [7.524, 4.675, 6.592], [10.313, 3.626, 12.954], [7.769, 8.031, 7.921], [3.328, 4.579, 12.139], [6.704, 9.218, 7.951], [0.42, 7.308, 9.096], [7.953, 6.74, 12.006], [3.265, 4.152, 5.717], [8.193, 6.123, 6.208], [9.105, 8.671, 5.681], [3.831, 3.236, 12.932], [6.554, 5.336, 19.896], [9.208, 0.733, 9.999], [6.137, 1.898, 11.365], [9.963, 10.041, 5.994], [0.976, 9.902, 5.474], [5.645, 8.907, 6.766], [2.952, 1.328, 8.666], [5.48, 0.429, 11.278], [2.731, 6.031, 16.684], [6.646, 5.78, 12.048], [3.646, 6.171, 11.806], [8.983, 1.994, 11.022], [7.694, 4.204, 14.563], [10.022, 6.98, 10.402], [2.338, 2.895, 6.245], [7.656, 1.702, 11.922], [3.596, 6.482, 10.21], [6.662, 5.046, 10.6], [3.351, 7.867, 7.84], [0.69, 3.065, 6.112], [9.98, 10.101, 7.616], [4.397, 5.188, 6.355], [4.826, 10.131, 10.044], [5.885, 9.127, 9.359], [6.889, 4.797, 13.314], [5.934, 4.643, 6.152], [2.359, 10.478, 6.089], [3.961, 5.355, 7.924], [3.424, 9.337, 5.667], [2.252, 0.192, 7.721], [2.692, 1.472, 5.495], [4.458, 0.77, 8.93], [8.807, 7.499, 6.814], [10.143, 7.243, 7.677], [4.354, 6.725, 5.74], [1.159, 8.736, 9.373], [8.719, 3.379, 10.215], [6.287, 2.595, 9.876], [9.003, 0.622, 8.397], [7.481, 0.161, 7.968], [2.58, 7.129, 12.59], [4.039, 5.116, 25.097], [5.189, 3.366, 25.522], [2.81, 8.446, 21.377], [5.679, 3.127, 20.181], [0.551, 3.396, 15.86], [9.71, 0.102, 16.097], [10.439, 3.375, 25.526], [3.913, 3.681, 20.862], [8.972, 8.378, 16.304], [1.606, 3.401, 21.931], [2.747, 3.373, 25.473], [1.957, 10.348, 21.787], [5.509, 5.117, 23.708], [4.573, 9.044, 20.561], [5.362, 5.266, 16.085], [5.508, 8.618, 23.705], [10.435, 10.374, 25.521], [0.702, 10.278, 19.622], [7.993, 10.373, 25.471], [8.035, 8.622, 23.514], [5.51, 1.62, 23.703], [7.679, 0.31, 16.267], [2.744, 10.37, 25.468], [6.625, 1.607, 19.072], [6.814, 3.532, 21.773], [2.788, 1.625, 23.513], [10.44, 4.696, 17.357], [2.786, 8.624, 23.509], [7.058, 8.612, 19.79], [5.186, 10.369, 25.518], [5.184, 6.867, 25.52], [9.674, 9.859, 20.775], [8.299, 8.646, 21.404], [1.374, 10.375, 23.995], [2.729, 1.806, 21.312], [8.037, 5.121, 23.516], [10.435, 6.871, 25.522], [5.726, 9.902, 17.75], [7.992, 6.875, 25.471], [9.754, 2.036, 16.266], [6.627, 3.369, 23.996], [5.982, 10.398, 20.067], [1.377, 3.375, 23.997], [1.658, 1.493, 19.731], [8.736, 6.377, 18.157], [8.039, 1.624, 23.515], [8.094, 5.451, 15.6], [7.996, 3.372, 25.473], [2.656, 5.15, 21.427], [4.036, 8.618, 25.094], [9.287, 8.622, 25.099], [7.971, 5.258, 21.424], [6.623, 6.869, 23.997], [9.29, 5.121, 25.1], [2.742, 6.874, 25.464], [4.042, 1.619, 25.097], [1.555, 6.878, 21.89], [6.647, 1.883, 16.995], [6.625, 10.37, 23.996], [0.258, 8.624, 23.709], [4.661, 1.338, 20.716], [6.821, 6.95, 21.875], [6.91, 10.236, 21.802], [0.602, 7.206, 17.882], [9.29, 1.624, 25.1], [5.518, 7.223, 20.006], [0.26, 1.628, 23.71], [2.788, 5.119, 23.511], [1.372, 6.873, 23.993], [0.355, 5.484, 15.073], [4.672, 2.025, 16.659], [0.258, 5.123, 23.707], [0.032, 9.992, 14.363], [3.892, 3.522, 14.547], [6.256, 8.98, 16.157], [6.894, 3.113, 15.422], [3.498, 0.946, 15.019], [2.819, 9.793, 17.113], [10.474, 10.201, 17.814], [7.039, 5.257, 17.659], [1.085, 3.47, 13.894], [1.739, 5.179, 19.639], [2.902, 9.642, 14.0], [1.248, 7.94, 15.486], [4.063, 6.639, 21.301], [4.033, 7.184, 18.65], [9.328, 4.378, 20.198], [1.88, 8.686, 19.636], [5.251, 3.955, 18.296], [10.407, 5.754, 19.188], [5.221, 0.234, 14.827], [9.941, 6.796, 15.961], [9.26, 6.848, 20.912], [3.156, 1.769, 13.006], [5.203, 6.475, 12.241], [3.9, 4.211, 16.583], [7.792, 3.537, 17.819], [6.866, 8.286, 14.632], [2.261, 3.397, 17.05], [1.315, 8.666, 13.459], [2.749, 7.927, 17.23], [9.097, 3.566, 14.073], [1.788, 1.474, 15.507], [4.46, 8.094, 15.944]]}, "structure_after_r2SCAN": {"cell_angstrom": [10.5, 10.5, 31.0], "elements": "O O O O O Si Si Si Si O Si Si O O O O O O O O Si Si O O Si Si O O O O Si O O Si Si O O Si O O Si Si Si Si O Si O O O O O O Si Si O O O Si O O O O O Si O O O O O Si O O Hf O Hf Hf Hf Hf O O O O O O O O O O O Hf O O O O O O O O O O O O O O Hf Hf Hf O O O O O Hf Hf Hf O O O O O Hf Hf Hf Hf Hf Hf O Hf O Hf Hf O O O O O Hf Hf O O Hf O O O O O U O U O O U O O O O O O O O O U O U O O O U O O O U U O O O", "tags": "01101001111001001110010101100011110000111111101110000111000000000011100122111121112121122122212112121221121221212121121212212222112211112122211211111111111111111111111111111111", "positions_angstrom": [[1.5, 6.109, 8.809], [10.327, 2.344, 11.937], [1.173, 9.729, 11.717], [9.453, 1.032, 5.482], [10.376, 7.456, 13.154], [4.208, 8.184, 6.487], [9.647, 2.476, 6.277], [9.722, 6.571, 11.923], [1.939, 9.848, 10.308], [3.503, 9.403, 10.505], [7.351, 3.902, 9.693], [3.072, 6.487, 8.676], [7.533, 4.379, 8.178], [10.272, 5.051, 12.083], [8.498, 3.562, 5.864], [2.8, 2.696, 7.801], [2.029, 0.976, 9.972], [5.46, 2.932, 12.377], [6.714, 7.228, 17.821], [9.347, 2.106, 7.84], [7.524, 4.675, 6.592], [10.46, 3.653, 12.896], [7.769, 8.031, 7.921], [3.507, 4.623, 12.149], [6.704, 9.218, 7.951], [0.444, 7.332, 9.082], [8.124, 6.789, 12.087], [3.265, 4.152, 5.717], [8.193, 6.123, 6.208], [9.105, 8.671, 5.681], [4.026, 3.348, 13.036], [6.971, 5.519, 19.882], [9.254, 0.724, 9.994], [6.225, 1.92, 11.398], [9.963, 10.041, 5.994], [0.976, 9.902, 5.474], [5.645, 8.907, 6.766], [2.952, 1.328, 8.666], [5.519, 0.474, 11.28], [3.058, 6.143, 16.737], [6.805, 5.849, 12.067], [3.804, 6.208, 11.784], [9.065, 1.996, 11.008], [7.884, 4.298, 14.551], [10.09, 7.05, 10.423], [2.338, 2.895, 6.245], [7.75, 1.699, 11.924], [3.635, 6.492, 10.199], [6.832, 5.101, 10.63], [3.351, 7.867, 7.84], [0.69, 3.065, 6.112], [9.98, 10.101, 7.616], [4.397, 5.188, 6.355], [4.861, 10.158, 10.054], [5.903, 9.137, 9.37], [6.992, 4.882, 13.355], [5.934, 4.643, 6.152], [2.359, 10.478, 6.089], [3.961, 5.355, 7.924], [3.424, 9.337, 5.667], [2.252, 0.192, 7.721], [2.692, 1.472, 5.495], [4.458, 0.77, 8.93], [8.807, 7.499, 6.814], [10.143, 7.243, 7.677], [4.354, 6.725, 5.74], [1.204, 8.75, 9.346], [8.792, 3.374, 10.195], [6.336, 2.642, 9.922], [9.003, 0.622, 8.397], [7.481, 0.161, 7.968], [2.774, 7.18, 12.601], [4.53, 5.375, 25.085], [5.68, 3.624, 25.51], [3.254, 8.694, 21.357], [6.099, 3.345, 20.199], [0.845, 3.478, 15.802], [10.104, 0.273, 16.101], [10.93, 3.634, 25.514], [4.353, 3.917, 20.879], [9.365, 8.465, 16.246], [2.05, 3.661, 21.916], [3.238, 3.632, 25.46], [2.408, 10.587, 21.747], [6.0, 5.375, 23.696], [5.027, 9.26, 20.535], [5.677, 5.429, 16.142], [5.999, 8.877, 23.693], [10.926, 10.633, 25.508], [1.16, 10.544, 19.613], [8.484, 10.631, 25.459], [8.526, 8.881, 23.502], [6.001, 1.878, 23.691], [8.059, 0.396, 16.239], [3.235, 10.628, 25.456], [6.998, 1.819, 19.041], [7.264, 3.76, 21.767], [3.279, 1.884, 23.501], [10.769, 4.873, 17.296], [3.277, 8.882, 23.496], [7.513, 8.856, 19.773], [5.677, 10.627, 25.506], [5.674, 7.125, 25.508], [10.167, 10.051, 20.784], [8.754, 8.885, 21.39], [1.865, 10.634, 23.983], [3.176, 2.063, 21.31], [8.528, 5.38, 23.504], [10.926, 7.13, 25.51], [6.085, 10.159, 17.747], [8.483, 7.134, 25.459], [9.967, 2.218, 16.25], [7.118, 3.628, 23.984], [6.42, 10.627, 20.079], [1.868, 3.634, 23.985], [2.124, 1.756, 19.709], [9.102, 6.516, 18.09], [8.53, 1.883, 23.503], [8.365, 5.543, 15.562], [8.487, 3.631, 25.46], [3.092, 5.396, 21.419], [4.528, 8.876, 25.082], [9.778, 8.88, 25.087], [8.396, 5.469, 21.424], [7.114, 7.127, 23.984], [9.781, 5.38, 25.088], [3.234, 7.132, 25.452], [4.533, 1.877, 25.084], [2.011, 7.141, 21.861], [6.937, 1.947, 16.966], [7.116, 10.629, 23.984], [0.749, 8.882, 23.697], [5.111, 1.564, 20.756], [7.274, 7.183, 21.838], [7.393, 10.48, 21.78], [0.955, 7.38, 17.894], [9.782, 1.883, 25.088], [5.98, 7.448, 20.013], [0.751, 1.886, 23.697], [3.279, 5.377, 23.499], [1.863, 7.131, 23.98], [0.657, 5.535, 14.996], [4.922, 2.188, 16.72], [0.749, 5.381, 23.695], [0.306, 10.038, 14.346], [4.09, 3.814, 14.606], [6.618, 9.114, 16.213], [7.107, 3.193, 15.417], [3.693, 0.956, 15.193], [3.126, 10.014, 16.952], [10.843, 10.411, 17.836], [7.336, 5.423, 17.626], [1.243, 3.458, 13.818], [2.136, 5.42, 19.631], [3.156, 9.77, 13.986], [1.604, 7.999, 15.474], [4.506, 6.874, 21.272], [4.385, 7.398, 18.668], [9.767, 4.555, 20.209], [2.371, 8.966, 19.549], [5.538, 4.176, 18.335], [10.779, 5.925, 19.174], [5.484, 0.326, 15.01], [10.286, 6.844, 15.954], [9.68, 7.045, 20.839], [3.379, 1.871, 13.259], [5.355, 6.555, 12.189], [4.191, 4.35, 16.646], [8.049, 3.692, 17.769], [7.129, 8.33, 14.704], [2.526, 3.499, 17.007], [1.571, 8.72, 13.46], [3.095, 8.091, 17.307], [9.242, 3.637, 13.993], [1.902, 1.479, 15.574], [4.791, 8.216, 16.065]]}, "run_times": ["melt and quench of 2 cells with the learned potential PET-MAD, 64 runs (176 atoms): 2,322 to 5,152 s each on 4 vCPUs (AMD EPYC, Intel Xeon).", "r²SCAN relaxation, 127 runs (176 atoms): 468 to 9,899 s each on 16 vCPUs (AMD EPYC, Intel Xeon).", "HSE06 single point, 4 runs (176 atoms): 691 to 1,403 s each on 16 vCPUs (AMD EPYC, Intel Xeon)."]}